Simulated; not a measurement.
{"formula": "Nb3Bi", "space_group": "Pm-3n", "property": "phonon-limited electrical resistivity", "method": {"name": "Harmonic phonons and their coupling to the electrons by linear response in PBEsol, with spin–orbit coupling, and then the Boltzmann equation, whose result our own script scales to the converged plasma energy", "program": "dft", "known_error": "In our tests on 16 heavy metals it gave 0.6 to 1.3 times the measured resistivities, and typically 0.85 times."}, "notes": ["The mesh of phonons stands for a supercell 16 Å wide. The electrons' smearing of 0.4 eV, with which the phonons were calculated, can hide a weak charge-density wave. For the sums over the Fermi surface, the phonons and their coupling were interpolated onto a much denser mesh.", "The wire is a square one along an edge of the cubic cell, whose walls scatter every electron diffusely. Wires in other directions may differ: in our two tests on cubic metals, they gave up to 7% more in NiAl, and about twice as much in ReO₃.", "In our tests on 19 superconductors, which were without spin–orbit coupling, λ in PBEsol missed the value inferred from experiment by a factor of 1.4 on average.", "It's in PBEsol since we don't run r²SCAN's linear response with spin–orbit coupling."], "caution": "Some of these results are doubtful; see the notes after them.", "values": {"resistivity_300K_microohm_cm": 88, "resistivity_rise_300K_percent_per_K": 0.37, "resistivity_77K_microohm_cm": 12, "resistivity_of_8nm_wire_along_best_of_three_axes_300K_microohm_cm": 120, "current_weighted_mean_free_path_300K_nm": 4.3, "drude_lifetime_300K_fs": 12, "electronic_thermal_conductivity_by_wiedemann_franz_300K_W_per_m_K": 8.3, "plasma_energy_eV": 2.2, "root_mean_square_fermi_speed_1e6_m_per_s": 0.32, "states_of_both_spins_at_fermi_level_per_eV_per_atom": 0.34, "electron_phonon_coupling_lambda": 0.4, "transport_electron_phonon_coupling": 0.39, "phonon_energy_below_which_half_of_the_transport_coupling_lies_meV": 20, "phonon_energy_below_which_half_of_the_resistivity_at_77K_lies_meV": 20}, "structure": {"cell": {"a": 5.354}, "sites": [["Nb", "6c", 0.25, 0, 0.5], ["Bi", "2a", 0, 0, 0]], "relaxed_in": "r²SCAN", "starting_structure": "a calculated one from the Materials Project"}, "ground_state": {"method": "r²SCAN", "program": "dft", "energy_above_hull_meV_per_atom": 0, "magnetic_order": "none"}, "notes_on_the_results": {"notes": ["The values aren't for the structure given, but for the one to which it relaxes again in PBEsol without spin–orbit coupling, where its volume is 2.5% smaller.", "In μΩ cm, the resistivity is 1207 times the transport coupling, λ_tr, over the square of the plasma energy in eV, times 0.95 for how fully 300 K excites the phonons, and times 0.94 for the rest: the current favours the states that scatter least, and the bands change within kT of the Fermi level. The rise with temperature and the value at 77 K are by Ziman's formula, which at 77 K lay 10 to 80% above the full Boltzmann equation in our tests.", "The mean free path isn't scaled to the converged plasma energy, and its convergence with the mesh for the Fermi surface wasn't checked. With an eighth of the points on the mesh for the Fermi surface, the resistivity comes out 2% lower, and the wire's differs by 1%. The full mesh's density of states is within 3% of the converged one. The phonons' own mesh wasn't refined. The phonons were calculated directly at none of the wavevectors that would double the primitive cell, so an instability there could be missed."]}, "run_times": {"this_property": ["PBEsol single point, 2 runs (8 atoms): 5 s (54 k-points) and 7 s (686 k-points) on 4 vCPUs (Intel Xeon).", "PBEsol relaxation (8 atoms, 256 k-points, 5 steps): 8 s on 4 vCPUs (Intel Xeon).", "PBEsol+SOC DFPT electron–phonon coupling with its ground state, Boltzmann resistivity and Eliashberg equations (8 atoms, 6×6×6 k-mesh, 3×3×3 q-mesh, 16×16×16 fine k- and q-mesh): 17 min on 60 vCPUs (AMD EPYC).", "Together these used 18 vCPU-hours."]}}